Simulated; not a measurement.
{"formula": "Zn3As2", "space_group": "P4_2/nmc", "property": "spin–orbit splittings at the band edges", "method": {"name": "r²SCAN with spin–orbit coupling", "program": "dft", "known_error": "In our tests on 11 semiconductors with no atom heavier than tellurium, r²SCAN's split-off energies were typically 5% under the measured ones (in Carrier and Wei, arXiv:cond-mat/0403409), while its gaps are usually too narrow, and its spin splittings have had only one test against measurement (Sakano et al., arXiv:1205.3005)."}, "notes": ["The bands, and so the gap, were made self-consistent with spin–orbit coupling, with no atom moved.", "The crystal has an inversion, which with time reversal keeps every level twofold, so no band's spins are split."], "caution": "Some of these results are doubtful; see the notes after them.", "values": {"r²SCAN_gap_without_the_coupling_eV": 0.23, "r²SCAN_gap_with_the_coupling_eV": 0.15, "valence_top_at": "Γ", "conduction_bottom_at": "Γ", "valence_split_off_energy_eV": 0.26, "valence_spin_splitting_meV": 0, "valence_spin_splitting_coefficient_α_eV_Å": 0, "conduction_spin_splitting_meV": 0, "conduction_spin_splitting_coefficient_α_eV_Å": 0}, "measured": ["Measured on Zn3As2 (phase not stated): band gap 0.9 eV.", "Measured on Zn3As2 (tetragonal): band gap 0.93 eV (300 K)."], "structure": {"origin_choice": 2, "cell": {"a": 8.32, "c": 11.728}, "sites": [["Zn", "8g", 0.25, 0.0305, 0.1365], ["Zn", "8g", 0.25, 0.5024, 0.3948], ["Zn", "8g", 0.25, 0.5292, 0.8611], ["As", "4c", 0.75, 0.25, 0.0012], ["As", "4d", 0.25, 0.25, 0.4963], ["As", "8f", 0.0015, 0.9985, 0.25]], "relaxed_in": "r²SCAN", "starting_structure": "a calculated one from the Open Quantum Materials Database"}, "ground_state": {"method": "r²SCAN", "program": "dft", "energy_above_hull_meV_per_atom": 0, "magnetic_order": "none"}, "notes_on_the_results": {"notes": ["In so narrow a gap the coupling may have inverted the bands, which this calculation doesn't check.", "Without the coupling, the valence edge at Γ has three levels within 16 meV. With it, the second pair of levels there lies 20 meV lower than the first, and the third 270 meV lower. That fits one threefold level which the crystal field has split, with a split-off energy of 260 meV, though the levels' orbitals weren't examined.", "Without the coupling, the conduction edge isn't a threefold level that lies clear of the other bands, so it gets no split-off energy.", "The remaining notes are on the crystal's structure and ground state.", "In r²SCAN, a gap as narrow as this crystal's is often half the real one, or less."]}, "run_times": {"this_property": ["r²SCAN+SOC single point with band energies (40 atoms, 36 k-points, with a search for the band edges over many further k-points): 45 s on 16 vCPUs (AMD EPYC)."]}}